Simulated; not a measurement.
{"material": "amorphous Zn₅₆In₂₄Si₂₀ oxide", "nominal_atomic_percent": {"In": 10.34, "O": 56.9, "Si": 8.62, "Zn": 24.14}, "how_its_cells_were_made": "The learned potential PET-MAD-S 1.6 cooled 6 melts of about 98 atoms (starting temperature 3500 to 3900 K) at 76 to 85 K/ps, with its pressure corrected to DFT's, to 45% of their starting temperature, and then to 300 K in a few ps. VASP, in r²SCAN+rVV10 without spin, then relaxed each glass's atoms and volume at 0 K. Springs kept the hot anions from pairing. So fast a quench leaves more disorder than a real glass has, and the composition may really crystallise or unmix.", "cell": "Number 3 of 6. One cell's values scatter about the glass's.", "atoms_in_the_cell": {"In": 10, "O": 57, "Si": 9, "Zn": 24}, "structure": {"method": "A learned potential's quench, last relaxed in r²SCAN+rVV10 by our DFT code.", "cubic_cell_side_angstrom": 10.792, "positions_angstrom": {"In": [[0.35, 7.27, 5.26], [8.89, 5.13, 6.17], [6.41, 9.58, 10.49], [7.68, 8.3, 5.04], [7.05, 0.8, 2.67], [9.64, 10.5, 0.24], [1.0, 2.91, 7.12], [6.07, 2.49, 8.25], [1.97, 10.63, 5.6], [3.27, 4.2, 10.11]], "O": [[1.06, 6.59, 7.22], [4.59, 5.7, 7.76], [7.58, 3.27, 9.53], [10.54, 5.33, 4.7], [2.95, 10.16, 3.78], [5.87, 9.15, 4.59], [8.01, 6.63, 3.37], [3.23, 7.0, 5.28], [8.67, 6.61, 8.93], [8.77, 9.43, 3.54], [9.15, 1.3, 3.2], [0.09, 1.94, 8.7], [6.07, 5.37, 10.54], [4.37, 10.47, 10.29], [10.78, 10.42, 2.1], [2.94, 1.04, 1.59], [10.38, 2.85, 5.41], [2.11, 8.44, 0.72], [5.19, 1.97, 6.56], [2.37, 1.58, 6.47], [0.61, 3.39, 2.98], [4.75, 4.54, 5.48], [4.09, 9.97, 6.55], [6.44, 8.06, 1.21], [9.66, 8.36, 0.8], [0.93, 0.21, 10.37], [8.35, 1.44, 7.28], [8.33, 4.25, 1.93], [5.1, 10.65, 2.36], [9.17, 7.26, 6.08], [10.65, 8.49, 8.68], [9.95, 1.93, 0.34], [2.44, 8.13, 8.91], [10.01, 4.28, 7.72], [4.01, 1.92, 3.77], [1.94, 4.05, 5.33], [6.12, 6.76, 5.82], [7.67, 10.61, 0.96], [7.84, 9.59, 6.83], [7.93, 4.2, 4.57], [6.97, 4.65, 7.23], [6.0, 5.0, 2.87], [3.56, 6.36, 10.47], [4.29, 7.21, 2.69], [6.37, 0.35, 8.57], [1.29, 8.92, 6.48], [0.02, 10.7, 4.81], [8.63, 10.16, 9.2], [0.99, 7.77, 3.45], [6.07, 2.28, 1.49], [2.18, 4.33, 8.25], [1.59, 2.92, 10.72], [3.56, 4.1, 1.46], [6.98, 1.06, 4.66], [5.76, 8.45, 8.9], [4.61, 2.73, 9.69], [0.94, 6.33, 10.29]], "Si": [[0.55, 1.79, 10.25], [2.26, 7.32, 10.35], [7.85, 0.01, 7.92], [5.65, 5.38, 6.57], [9.94, 10.64, 3.48], [7.63, 5.04, 3.21], [0.51, 3.9, 4.53], [3.73, 0.54, 2.93], [1.17, 8.12, 7.87]], "Zn": [[4.62, 8.24, 5.89], [9.95, 7.23, 10.14], [9.72, 2.85, 2.07], [7.47, 5.23, 9.17], [5.57, 0.28, 5.67], [3.74, 2.74, 5.61], [4.58, 10.02, 8.37], [2.58, 10.31, 0.24], [9.13, 2.71, 8.61], [6.94, 3.72, 0.54], [5.16, 6.74, 9.3], [8.83, 8.23, 7.89], [4.7, 1.44, 0.3], [4.63, 5.97, 4.14], [5.29, 6.3, 1.26], [8.58, 1.97, 5.21], [5.47, 8.77, 2.75], [2.1, 2.93, 1.86], [0.49, 8.54, 1.86], [2.81, 5.54, 6.66], [2.83, 8.06, 3.56], [0.5, 5.32, 8.67], [8.22, 8.06, 2.03], [4.89, 3.36, 2.64]]}}, "density": {"method": "The volume that VASP's r²SCAN+rVV10 gave after the learned potential's quench.", "known_error": "It was 4% from the measured density (root mean square) in 45 oxide glasses and dense films.", "g_per_cm3": 5.13}, "thermal_conductivity": {"method": "Calculated by the harmonic theory of Allen and Feldman, in r²SCAN+rVV10 without spin, by our plane-wave PAW DFT code. That relaxed the cell's atoms again at its volume, to 0.003 eV/Å, and found its force constants by perturbation theory, at 500 eV and Γ. They were interpolated to 4×4×4 wavevectors, with the long-ranged forces of the Born charges. A mode's diffusivity sums its couplings to the others by the heat flux, and we gave that sum's delta function a Gaussian's standard deviation of 1 meV, which is four spacings of the lower half of the modes. The modes have Bose–Einstein statistics, and the structure is frozen at every temperature. Anharmonicity, the long free paths of sound waves, any electrons' heat and a film's interfaces are left out.", "known_error": "It usually reads low, and it failed its check on films. For about 55 bulk oxide glasses at room temperature, it gave a median 0.8 of the measured value, and 0.65 to 1.1 for eight in ten. About a quarter of those were measured as diffusivities, which we multiplied by our own heat capacities. For 19 oxide and nitride films the median was 0.8 too, but that range was 0.5 to 1.6, and it predicted the changes between one laboratory's films no better than assuming none. In–Zn and In–Ga–Zn oxides read 0.45 to 0.75, and no oxide of Hf or Zr could be checked. Other temperatures are nearly unchecked, and the cold values can be much lower still, as Si₃N₄'s was at 100 K.", "at_300_k_w_per_m_k": 0.644, "along_x_y_and_z_at_300_k_w_per_m_k": [0.637, 0.626, 0.67], "by_temperature_w_per_m_k": {"100 K": 0.4, "150 K": 0.503, "200 K": 0.568, "250 K": 0.613, "300 K": 0.644, "400 K": 0.684, "500 K": 0.707, "600 K": 0.721}}, "dielectric_response": {"method": "Perturbation theory in r²SCAN+rVV10 by our DFT code, on a shifted 2×2×2 mesh, with the ions' part from the harmonic modes at Γ. One soft mode can dominate that part in a cell.", "known_error": "These weren't themselves checked against measurements. In 356 oxide cells both constants were a median 2% above those of a method in VASP, whose static constant erred by about 25% against measured oxides. That one was 1.6 to 1.8 times too high for five of nine films with much La or Zr, and only 0.4 to 0.6 of the four highest measured constants, those of Nb₂O₅, SrTa₂O₆, LaLuO₃ and a bismuth borate.", "electronic_dielectric_constant": 3.57, "static_dielectric_constant": 12.1, "mean_born_charges_e": {"In": 3.19, "O": -1.93, "Si": 3.11, "Zn": 2.09}}, "run_times": ["r²SCAN+rVV10 relaxation, perturbation theory with a field and Allen–Feldman sums in our DFT code (100 atoms): 515 s on 16 vCPUs (AMD EPYC)."]}